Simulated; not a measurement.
{"formula": "NaTbSe2", "space_group": "R-3m", "property": "Seebeck coefficient against doping and temperature", "of": {"carriers": "electrons"}, "method": {"name": "Boltzmann equation at a constant relaxation time, on HSE06's bands without spin–orbit coupling, as our own script fitted them to its levels and r²SCAN's", "program": "Our DFT code and BoltzTraP2 26.3.1", "known_error": "In our only tests with gaps over 1 eV in r²SCAN, on three oxides and TiCoSb, whose gaps reach 2.2 eV, it fell short of all 14 measured coefficients, typically by a third. Those tests were with spin–orbit coupling."}, "notes": ["BoltzTraP2 interpolated the bands from 336 k-points that symmetry leaves distinct, and misses further points near the edges by about 2 meV.", "Each mass is that of one parabolic band with as many electrons and the same conductivity or Seebeck coefficient.", "The values without an axis are for grains of all orientations side by side.", "While one sign of carrier conducts, the coefficient depends on how the relaxation time changes with energy, and not on its length. The second set of values has scattering in proportion to the density of states, which in doped crystals missed measurements by more, nearly always falling short, and sometimes had the wrong sign.", "The highest power factor is sought among the dopings of 10¹⁷ to 10²¹ per cm³ that give the coefficient the carriers' own sign, and leave the Fermi level within 0.5 eV of the gap.", "Doping only moves the Fermi level in the static crystal's bands, which is crude at 10²¹ per cm³. Phonon drag and polarons are left out, and whether the crystal can be so doped or so heated isn't calculated.", "The remaining notes are on the crystal's structure and ground state.", "Tb is calculated as trivalent, with its 4f electrons held in the core, so their moment and levels are left out. Its PAW file is pslibrary's, regenerated with an added f projector that was set by agreement with VASP.", "The gap in r²SCAN+rVV10 is usually too narrow, but the 4f levels that are left out, above all Pr's and Tb's, can really lie inside a wide gap, and make the real one narrower still."], "caution": "Some of these results are doubtful; see the notes after them.", "structure": {"cell": {"a": 4.122, "c": 20.594}, "sites": [["Na", "3a", 0, 0, 0], ["Tb", "3b", 0, 0, 0.5], ["Se", "6c", 0, 0, 0.2446]], "relaxed_in": "r²SCAN+rVV10", "starting_structure": "a calculated one from the Materials Project"}, "values": {"net_doping_per_cm3": [1e+18, 1e+19, 1e+20, 1e+21], "seebeck_coefficient_microvolt_per_K": {"300 K": [-518, -321, -142, -38], "600 K": [-609, -412, -221, -74], "900 K": [-664, -466, -272, -108]}, "seebeck_coefficient_with_scattering_by_density_of_states_microvolt_per_K": {"300 K": [-466, -272, -104, -18], "600 K": [-558, -360, -173, -39], "900 K": [-609, -412, -219, -61]}, "seebeck_coefficient_by_axis_microvolt_per_K": {"a": {"300 K": [-518, -322, -143, -39], "600 K": [-611, -413, -223, -78], "900 K": [-667, -470, -276, -113]}, "c": {"300 K": [-516, -319, -140, -33], "600 K": [-604, -406, -214, -63], "900 K": [-653, -455, -260, -88]}}, "conductivity_over_relaxation_time_1e18_per_ohm_m_s": {"300 K": [0.06, 0.6, 5.9, 52], "600 K": [0.058, 0.58, 5.7, 51], "900 K": [0.055, 0.55, 5.4, 49]}, "conductivity_over_relaxation_time_by_axis_1e18_per_ohm_m_s": {"a": {"300 K": [0.068, 0.68, 6.6, 60], "600 K": [0.065, 0.65, 6.4, 59], "900 K": [0.063, 0.63, 6.2, 58]}, "c": {"300 K": [0.046, 0.46, 4.4, 35], "600 K": [0.043, 0.43, 4.2, 34], "900 K": [0.039, 0.39, 3.8, 31]}}, "fermi_level_above_the_conduction_band_bottom_eV": {"300 K": [-0.09, -0.03, 0.05, 0.28], "600 K": [-0.24, -0.12, 0.02, 0.27], "900 K": [-0.41, -0.23, -0.03, 0.25]}, "conductivity_mass_in_electron_masses": {"300 K": [0.47, 0.47, 0.48, 0.54], "600 K": [0.49, 0.49, 0.5, 0.56], "900 K": [0.51, 0.51, 0.52, 0.57]}, "seebeck_mass_in_electron_masses": {"300 K": [1.2, 1.2, 1.2, 1.3], "600 K": [1.2, 1.2, 1.2, 1.3], "900 K": [1.2, 1.2, 1.3, 1.3]}, "highest_power_factor_over_relaxation_time_1e10_W_per_m_K2_s": {"300 K": 12, "600 K": 33, "900 K": 59}, "doping_at_that_power_factor_per_cm3": {"300 K": 1e+20, "600 K": 3e+20, "900 K": 6e+20}, "seebeck_coefficient_at_that_power_factor_microvolt_per_K": {"300 K": -130, "600 K": -134, "900 K": -135}, "gap_of_these_bands_eV": 2.59}, "ground_state": {"method": "r²SCAN+rVV10", "program": "our DFT code", "energy_above_hull_meV_per_atom": 0, "magnetic_order_without_4f_moments": "none"}, "notes_on_the_results": {"notes": ["The bands are r²SCAN's, corrected by a fit to HSE06's own levels at 56 k-points. Near the edges the fit misses a point that is left out of it by about 1 meV, on average.", "The bands have a gap of 2.59 eV, against a gap of 2.18 eV in r²SCAN. The 4f electrons of Tb are held in the core. That leaves out their moments, which would scatter the carriers, and their levels, which may lie in the gap and trap them.", "Within 0.3 eV of their bottom, the conduction bands have minima at the zone-boundary point k = (0, 0.5, 1) (3 valleys). Here k is in the reciprocal axes of the conventional cell. Valleys with a barrier of under 15 meV between them count as one.", "These bands leave out spin–orbit coupling, which our DFT code can't give with the PAW files that we made to hold 4f in the core. It would change the coefficient wherever it splits or moves a band's edge. In VASP's r²SCAN, the bands have a gap of 2.04 eV with it, and a gap of 2.20 eV without."]}, "run_times": {"this_property": ["Our DFT code, r²SCAN single point, 2 runs (4 atoms): 6 s (108 k-points) and 7 s (392 k-points) on 4 vCPUs (AMD EPYC).", "Our DFT code, r²SCAN single point with band energies, 6 runs (4 atoms, 108 k-points): from 5 s (bands at 8 k-points) to 13 s (bands at 165 k-points) on 4 vCPUs (AMD EPYC), summing to 51 s.", "Gaussian-process model of a hybrid's correction to the bands, 3 runs: 1 s each on 4 vCPUs (Intel Xeon), summing to 3 s.", "Our DFT code, HSE06 single point with band energies, 2 runs (4 atoms, 49 k-points, light settings): 46 s (bands at 20 k-points) and 91 s (bands at 28 k-points) on 16 vCPUs (AMD EPYC).", "BoltzTraP2, band interpolation and Boltzmann transport (4 atoms, 4 bands, 336 irreducible k-points): 5 s on 4 vCPUs (Intel Xeon).", "BoltzTraP2, band interpolation and search for valleys (4 atoms, 4 bands, 336 irreducible k-points): 4 s on 4 vCPUs (Intel Xeon).", "Together these used 42 vCPU-minutes."]}}